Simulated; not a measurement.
{"formula": "Au3ScO6", "space_group": "P-1", "property": "point defect", "of": {"defect": "interstitial O"}, "method": {"name": "DD-RSH-CAM supercell at one k-point, with the atoms held where r²SCAN left them after a search in PBEsol, and corrected for its size", "program": "VASP 6.6.1, with our DFT code for the band gap and the permittivities, and pydefect 0.10.1 for the correction"}, "notes": ["Charges from 0 to −2 were calculated, in a supercell of 60 atoms whose images lie 9.6 Å apart. There, at one mean-value k-point, away from Γ, VASP relaxed eleven defect structures with PBEsol, and then, with r²SCAN, the best at each charge that the defect held. A relaxation stops, often at its first step in the second functional, once it is predicted to gain under 4 meV more in the first or 8 meV in the second, and that gain is counted. One that runs out of steps may have up to 50 meV left. The size correction (after Kumagai and Oba) uses a static permittivity of 9.4 to 12.9 by axis.", "Each charge's spin was chosen at a k-point that splits degenerate levels, and in PBEsol unless another came close there, so a higher one may be the true one. Only its likeliest places were calculated, so a lower one may have been missed. Only the nearest neighbours are listed, so longer bonds may be left out.", "The remaining notes are on the crystal's structure and ground state.", "In our tests on compounds of Rh, Ir, Pd, Pt or Au with oxygen or a halogen, the gap in r²SCAN was typically 30 to 50% narrower than HSE06's, which may itself be too wide."], "caution": "Some of these results are doubtful; see the notes after them.", "values": {"host_band_gap_eV": 3.36, "stable_charges": [0, -1], "further_charges_may_be_stable": true, "transition_levels": [{"charges": "0/-1", "above_valence_band_eV": 3.3, "below_conduction_band_eV": 0.06}]}, "structure": {"cell": {"a": 4.367, "b": 5.727, "c": 5.832, "alpha": 67.9, "beta": 87.1, "gamma": 90.82}, "sites": [["Au", "1a", 0, 0, 0], ["Au", "1e", 0.5, 0.5, 0], ["Au", "1f", 0.5, 0, 0.5], ["Sc", "1g", 0, 0.5, 0.5], ["O", "2i", 0.1793, 0.1435, 0.6517], ["O", "2i", 0.2393, 0.6884, 0.154], ["O", "2i", 0.3172, 0.6549, 0.6745]], "relaxed_in": "r²SCAN", "starting_structure": "a guess, made by putting other elements into another crystal's structure, and relaxing or resizing it with learned potentials"}, "ground_state": {"method": "r²SCAN", "program": "our DFT code", "energy_above_hull_meV_per_atom": 0, "magnetic_order": "none"}, "notes_on_the_results": {"notes": ["VASP then ran DD-RSH-CAM on three of the defect's structures and on the perfect cell, with the atoms held. Those are the states that were stable in r²SCAN or might become so, and the hybrid hasn't tested any other charge. The valence-band top is the perfect cell's highest level, moved by r²SCAN's step from its k-point to the true top, and the gap of 3.4 eV is DD-RSH-CAM's by our DFT code. These values leave out spin–orbit coupling, which narrows the ground state's gap by 0.02 eV. DD-RSH-CAM's share of exact exchange falls from 100% at short range to 15% at long range, which is the inverse of the crystal's electronic permittivity, and is half way between at 0.3 Å. Where a band edge is made of d levels whose shell isn't full, DD-RSH-CAM's gap can be far too wide: by 1 to 3 eV in the monoxides from MnO to NiO (Liu et al., 2020, J. Phys.: Condens. Matter 32, 015502). In our tests it is 0.7 eV too wide in TiO₂, whose shell is empty, and in LiCoO₂, whose cobalt has no moment, it is 6.5 eV where HSE06 gives 4.2.", "As the Fermi level rises through the gap, the defect's charge goes from 0 to −1. (0/−1) lies 3.30 eV above the valence-band top and 0.06 eV below the conduction-band bottom. No positive state was found to be stable in the gap.", "Counting from the valence-band top, the study from r²SCAN's energies, in HSE06's gap of 2.5 eV, has (0/−1) at 2.08 eV. That puts (0/−1) 0.46 eV below HSE06's conduction-band bottom.", "At a charge of −1, with one unpaired electron and 71% of the atoms' spin on one O, it has 1 Sc at 2.03 Å, 1 Au at 2.19 Å and 1 O at 2.46 Å. At a charge of 0, it has 1 O at 1.48 Å, and one O atom has moved 0.8 Å away from it.", "At a charge of 0, DD-RSH-CAM leaves a force of 1.7 eV/Å, net of any in the perfect cell, on an atom, so that state might gain up to some tenths of an eV by relaxing.", "No run was made at a positive charge, since the search stops where PBEsol shows no level of the defect's own for more holes, so such a state isn't ruled out. Not every starting structure settled in the search for a distortion that traps a hole at a charge of −2, so a lower state at a charge of −1 may have been missed.", "The level (0/−1) lies so near the conduction-band bottom that the charge −1 may not be stable."], "on_the_method": {"known_error": "This sort of defect wasn't checked systematically, but donors' levels deeper than 0.1 eV were 0.4 eV from measured ones on average, and anion vacancies' 0.2 eV."}}, "run_times": {"this_property": ["Our DFT code, r²SCAN DFPT permittivity and Born charges with their ground state (10 atoms, 180 k-points, further k-points of its own for the field's response): 34 s on 16 vCPUs (AMD EPYC).", "Our DFT code, RPA@r²SCAN dielectric matrix at one q-point with its ground state (10 atoms, 4 k-points, 1,211 empty bands, 150 eV screening cutoff): 16 s on 16 vCPUs (AMD EPYC).", "Our DFT code, DD-RSH-CAM single point (10 atoms, 120 k-points): 82 s on 16 vCPUs (AMD EPYC).", "Our DFT code, DD-RSH-CAM's screened stand-in single point with band energies (10 atoms, 120 k-points, bands at 4 k-points): 3.3 min on 16 vCPUs (AMD EPYC).", "Our DFT code, r²SCAN single point (10 atoms, 72 k-points): 9 s on 4 vCPUs (AMD EPYC).", "Our DFT code, HSE06 single point with band energies (10 atoms, 120 k-points, bands at 4 k-points): 76 s on 16 vCPUs (AMD EPYC).", "Our DFT code, r²SCAN single point with band energies (10 atoms, 140 k-points, bands at 4 k-points): 14 s on 4 vCPUs (AMD EPYC).", "Our DFT code, r²SCAN DFPT Γ-point phonons, permittivity and Born charges with their ground state (10 atoms, 180 k-points, further k-points of its own for the field's response): 63 s on 16 vCPUs (AMD EPYC).", "pydefect, finite-size charge corrections, 19 runs: 2 to 3 s each on 4 vCPUs (AMD EPYC), summing to 43 s.", "Its runs, timed or not, include those on the perfect crystal, and the semilocal search for the defect's structures."]}}